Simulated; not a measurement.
{"formula": "Ca2Ni3RhAs4", "space_group": "P-4m2", "property": "orbital make-up of the electronic states", "method": {"name": "r²SCAN, with Löwdin's projections of the states", "program": "our DFT code", "known_error": "In our tests on 61 crystals, our DFT code and VASP agreed within 0.05 eV on a centre and 1 point on a share nine times in ten, but another choice of orbitals often changes a share by 10 to 60% of itself, and typically moves a centre by 0.1 eV, or by 0.3 for an early metal's d and 0.7 for a metal's p."}, "notes": ["Our DFT code projects the states on free atoms' orbitals, made orthogonal by Löwdin's method, and our own script averages over energy, so counts and shares are approximate.", "A shell's centre is the mean energy of the middle 80% of its filled states, over all its element's atoms, and its marks are the means around their 10% and 90% points. Its count includes its share of the bonds, so a formally empty shell has one too.", "Energies are from the Fermi level, and states are counted down to −12 eV, or −17 for As 4s and As 4p. A shell may have gaps between its marks, so its centre is a mean and needn't be a level. Weight in a distant band can pull a mark far out, and the centre too.", "Densities of states are of both spins, and are converged to about 5%, except beside narrow peaks and in dips. Those at the Fermi level are averaged over about 0.1 eV, so beside a steep edge they take in its tail.", "The rest of the states lies in shells that aren't named, such as most elements' outer s, or in no orbital, as between the atoms. Most metals' empty p shells aren't projected on, so their neighbours' counts and shares take in part of that weight.", "The empty d shell of Ca is projected on for the shares, and not for the counts.", "The d shell of Ca is wide enough to take in part of the neighbours' states, so its weight at the Fermi level can be too high.", "The remaining notes are on the crystal's structure and ground state.", "r²SCAN can give a metal moments that are too large, or that the real one lacks, and can choose the wrong order."], "caution": "The crystal's structure or ground state is in some doubt; see the notes after the results.", "values": {"filled_shells": {"Ni 3d": {"electrons_per_atom": 8.9, "centre_eV": -2.23, "lower_mark_eV": -4.1, "upper_mark_eV": -1.0}, "Rh 4d": {"electrons_per_atom": 8.4, "centre_eV": -2.88, "lower_mark_eV": -5.0, "upper_mark_eV": -1.0}, "As 4s": {"electrons_per_atom": 1.7, "centre_eV": -11.75, "lower_mark_eV": -13.3, "upper_mark_eV": -6.2}, "As 4p": {"electrons_per_atom": 3.9, "centre_eV": -4.15, "lower_mark_eV": -6.3, "upper_mark_eV": -1.0}}, "states_at_the_fermi_level_per_eV_per_atom": 0.55, "mean_states_per_eV_per_atom_in_ranges_from_the_fermi_level": {"−1.5 to 0 eV": 0.67, "−0.3 to 0 eV": 0.56, "0 to 0.3 eV": 0.46, "0 to 1.5 eV": 0.4}, "shares_at_the_fermi_level_percent": {"Ni 3d": 33, "As 4p": 30, "Rh 4d": 16, "Ca 3d": 10, "As 4s": 4, "the rest": 7}, "states_at_the_fermi_level_per_eV_per_atom_of_its_element": {"Ca 3d": 0.28, "Ni 3d": 0.59, "Rh 4d": 0.9, "As 4s": 0.059, "As 4p": 0.41}}, "structure": {"cell": {"a": 4.134, "c": 9.694}, "sites": [["Ca", "2g", 0, 0.5, 0.2545], ["Ni", "1a", 0, 0, 0], ["Ni", "2g", 0, 0.5, 0.619], ["Rh", "1b", 0.5, 0.5, 0], ["As", "1c", 0.5, 0.5, 0.5], ["As", "1d", 0, 0, 0.5], ["As", "2g", 0, 0.5, 0.8594]], "relaxed_in": "r²SCAN", "starting_structure": "a calculated one from the Alexandria database"}, "ground_state": {"method": "r²SCAN", "program": "our DFT code", "energy_above_hull_meV_per_atom": 25, "magnetic_order": "antiferromagnetic", "kind_of_order_is_decided_in_this_method": false}, "notes_on_the_results": {"notes": ["Within 1.5 eV of the Fermi level the density of states, per eV and atom and averaged over about 0.1 eV, is highest (1.30) at the lower end of that range. Within 1.5 eV of the Fermi level it is lowest (0.25) at the upper end of that range.", "The remaining notes are on the crystal's structure and ground state.", "The magnetic order is undecided, since the lowest states are too close to rank with confidence."]}, "run_times": {"this_property": ["Our DFT code, r²SCAN single point with density of states, 2 runs (20 atoms, 243 k-points, 1,024-point k-mesh for the density of states, spin-polarised): 2.3 to 2.5 min each on 16 vCPUs (AMD EPYC).", "Of these, the runs added for the analysis of the shells (methods run: r²SCAN) used 41 vCPU-minutes.", "Of these, the runs added for the analysis of the Fermi level (methods run: r²SCAN) used 37 vCPU-minutes.", "A calculation may also rest on runs that weren't added for it."]}}